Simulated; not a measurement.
{"formula": "SnS", "space_group": "Fm-3m", "property": "shifts of the vibrations at Γ with pressure", "method": {"name": "harmonic modes at Γ, from force constants by perturbation theory in r²SCAN, in cells with 2% less and more volume, with the shape and atoms relaxed", "program": "The DFT code, with our own scripts for the modes and their slopes", "known_error": "In our only test on a metal, Sb, the slope was nearly twice the measured one, while in 14 insulators without moments, half of 62 measured slopes, all under 10 cm⁻¹ per GPa, were met within 0.4."}, "notes": ["A line whose frequency is imaginary or zero is given no shift.", "A negative frequency is an imaginary one.", "The values leave out spin–orbit coupling.", "The remaining notes are on the crystal's structure and ground state.", "The ground state's two gaps alone don't show whether spin–orbit coupling has inverted the bands."], "caution": "Some of these results are doubtful; see the notes after them.", "structure": {"cell": {"a": 5.811}, "sites": [["Sn", "4a", 0, 0, 0], ["S", "4b", 0.5, 0.5, 0.5]], "relaxed_in": "r²SCAN", "starting_structure": "a calculated one from the Materials Project"}, "values": {"highest_mode_slope_cm-1_per_GPa": null, "highest_mode_gruneisen_parameter": null, "least_gruneisen_parameter_of_modes_from_50_cm-1": null, "modes": null, "bulk_modulus_GPa": 58}, "measured": ["Measured on SnS (Pnma): bulk modulus 36.6 GPa (synchrotron powder XRD under pressure).", "Measured on SnS (alpha): bulk modulus 36.6 GPa."], "ground_state": {"method": "r²SCAN", "program": "dft", "energy_above_hull_meV_per_atom": 96, "magnetic_order": "none"}, "notes_on_the_results": {"notes": ["If it's really a metal, free electrons largely hide the infrared lines.", "Unless it comes from the k-points, an imaginary frequency means that in r²SCAN the crystal would distort along that vibration. Moving the atoms along the vibration at 77i cm⁻¹ would lower the space group to I4mm, R3m or Imm2, or further, depending on how its components are combined.", "No shift counts as a value, since the structure is unstable as calculated.", "Its harmonic spectrum, by frozen waves, leaves it unsettled whether any mode is imaginary. The lowest came out at 109i cm⁻¹ at X. This metal's bands cross so steeply that the k-mesh of its ground state shows a gap. In our test on such a metal, KMo₃Se₃, a strongly imaginary mode vanished with three times the k-points along its chains. So no frequency here counts as a value.", "The remaining notes are on the crystal's structure and ground state.", "The crystal lies 96 meV per atom above another structure of this formula, a measured one (COD 8104281) in space group Pnma.", "The ground state's bands, in r²SCAN, touch or overlap only slightly, and that functional can close a real gap."]}, "run_times": {"this_property": ["r²SCAN relaxation in a fixed cell, 3 runs (2 atoms, 9×9×9 k-mesh, 1 step): 3 s each on 4 vCPUs (Intel Xeon), summing to 9 s.", "r²SCAN DFPT Γ-point phonons with their ground state, 3 runs (2 atoms, 16×16×16 k-mesh): 17 to 27 s each on 16 vCPUs (Intel Xeon), summing to 68 s.", "Together these used 19 vCPU-minutes."]}}